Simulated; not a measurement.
{"formula": "HfZrTiPd4As4", "space_group": "Pm", "property": "band gap", "method": {"name": "HSE06, without phonons or spin–orbit coupling, but for the values that name the coupling", "program": "dft", "known_error": "In our tests HSE06 closed several narrow gaps, of up to 0.3 eV, and an optical one of 0.75 eV. A zero can also be false where the real crystal has a lower symmetry."}, "values": {"band_gap_eV": 0.0, "band_gap_with_spin_orbit_eV": 0.0}, "structure": {"cell": {"a": 6.504, "b": 3.872, "c": 7.668, "beta": 90.74}, "sites": [["Hf", "1a", 0, 0, 0], ["Zr", "1b", 0.0848, 0.5, 0.3807], ["Ti", "1b", 0.5811, 0.5, 0.5091], ["Pd", "1a", 0.3968, 0, 0.253], ["Pd", "1a", 0.9048, 0, 0.6326], ["Pd", "1b", 0.1773, 0.5, 0.7536], ["Pd", "1b", 0.6891, 0.5, 0.1215], ["As", "1a", 0.3235, 0, 0.5755], ["As", "1a", 0.7895, 0, 0.3206], ["As", "1b", 0.2882, 0.5, 0.0647], ["As", "1b", 0.7578, 0.5, 0.8056]], "relaxed_in": "r²SCAN", "starting_structure": "a calculated one from the Open Quantum Materials Database"}, "ground_state": {"method": "r²SCAN", "program": "dft", "energy_above_hull_meV_per_atom": 6, "band_gap_eV": 0.0, "band_gap_with_spin_orbit_eV": 0.0, "magnetic_order": "none"}, "notes_on_the_results": {"notes": ["The valence and conduction bands overlap, by at least 0.26 eV.", "When HSE06 is made self-consistent with spin–orbit coupling, any gap is still under 0.05 eV."]}, "run_times": {"this_property": ["HSE06 single point with band energies (11 atoms, 72 k-points, bands at 14 k-points): 6.3 min on 16 vCPUs (AMD EPYC).", "HSE06+SOC single point with band energies (11 atoms, 72 k-points, bands at 4 k-points): 15 min on 32 vCPUs (AMD EPYC).", "Together these used 9.6 vCPU-hours."]}}